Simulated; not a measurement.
{"formula": "Sr2Au3Al4Si", "space_group": "P-4m2", "property": "Bader charges", "method": {"name": "r²SCAN, with Bader's analysis of the density", "program": "our DFT code", "known_error": "In our tests on over 100 crystals, our DFT code's and VASP's mean charges of an element differed by 0.01 e in the median, and by about 0.3 e at most, in perchlorates, where our DFT code's match a calculation with all the electrons."}, "notes": ["Sites are numbered by element in the order of the structure's list, and are given only where an element's atoms differ by 0.05 e or more.", "A Bader charge is not an oxidation state: in a salt it's usually smaller, and in an alloy it also counts how the atoms share the space.", "Our own script averages the atoms' charges, and gives any maximum of the density on a bond between two like atoms of a non-metal or metalloid to those atoms.", "Electrons between the atoms, as in an electride, count as an atom's unless the density has a maximum there.", "The values leave out spin–orbit coupling."], "values": {"mean_charges_e": {"Sr": 1.39, "Au": -2.51, "Al": 1.54, "Si": -1.4}, "charges_of_unlike_sites_e": {"Au1": -1.89, "Au2": -2.82}, "mean_basin_volumes_Å3": {"Sr": 18.5, "Au": 34.9, "Al": 10.1, "Si": 27.2}}, "structure": {"cell": {"a": 4.43, "c": 10.662}, "sites": [["Sr", "2g", 0, 0.5, 0.2466], ["Au", "1a", 0, 0, 0], ["Au", "2g", 0, 0.5, 0.6293], ["Al", "1c", 0.5, 0.5, 0.5], ["Al", "1d", 0, 0, 0.5], ["Al", "2g", 0, 0.5, 0.8695], ["Si", "1b", 0.5, 0.5, 0]], "relaxed_in": "r²SCAN", "starting_structure": "a calculated one from the Alexandria database"}, "ground_state": {"method": "r²SCAN", "program": "our DFT code", "energy_above_hull_meV_per_atom": 48, "magnetic_order": "none"}, "run_times": {"this_property": ["Our DFT code, r²SCAN single point with Bader charges (10 atoms, 432 k-points): 36 s on 4 vCPUs (AMD EPYC)."]}}